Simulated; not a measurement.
{"formula": "BaF2", "space_group": "Fm-3m", "property": "point defect", "of": {"defect": "interstitial Ba"}, "method": {"name": "DD-RSH-CAM supercell at one k-point, with the atoms held where r²SCAN left them after a search in PBEsol, and corrected for its size", "program": "VASP 6.6.1, with our DFT code for the band gap and the permittivities, and pydefect 0.10.1 for the correction", "known_error": "This sort of defect wasn't checked systematically, but donors' levels deeper than 0.1 eV were 0.4 eV from measured ones on average, and anion vacancies' 0.2 eV."}, "notes": ["Charges from +2 to −4 were calculated, in a supercell of 48 atoms whose images lie 10.7 Å apart. There, at one mean-value k-point, away from Γ, VASP relaxed eleven defect structures with PBEsol, and then, with r²SCAN, the best at each charge that the defect held. A relaxation stops, often at its first step in the second functional, once it is predicted to gain under 4 meV more in the first or 8 meV in the second, and that gain is counted. One that runs out of steps may have up to 50 meV left. The size correction (after Kumagai and Oba) uses a static permittivity of 7.7.", "Each charge's spin was chosen at a k-point that splits degenerate levels, and in PBEsol unless another came close there, so a higher one may be the true one. Only the nearest neighbours are listed, so longer bonds may be left out.", "In our tests on seven alkali halides, DD-RSH-CAM's gap was within 0.45 eV of the measured one in five, and 0.8 and 1.3 eV too wide in the two fluorides. So this gap may be too wide, and levels may lie nearer one edge or both than is given.", "The remaining notes are on the crystal's structure and ground state.", "The gap of a halide in r²SCAN is typically 25 to 35% too narrow, by our tests."], "caution": "Some of these results are doubtful; see the notes after them.", "values": {"host_band_gap_eV": 12.46, "stable_charges": [2, 1, 0], "further_charges_may_be_stable": true, "transition_levels": [{"charges": "+2/+1", "above_valence_band_eV": 10.08, "below_conduction_band_eV": 2.38}, {"charges": "+1/0", "above_valence_band_eV": 10.49, "below_conduction_band_eV": 1.97}]}, "structure": {"cell": {"a": 6.194}, "sites": [["Ba", "4a", 0, 0, 0], ["F", "8c", 0.25, 0.25, 0.25]], "relaxed_in": "r²SCAN", "starting_structure": "a measured one from the Crystallography Open Database"}, "ground_state": {"method": "r²SCAN", "program": "our DFT code", "energy_above_hull_meV_per_atom": 0, "magnetic_order": "none"}, "notes_on_the_results": {"notes": ["VASP then ran DD-RSH-CAM on seven of the defect's structures and on the perfect cell, with the atoms held. Those are the states that were stable in r²SCAN or might become so, and the hybrid hasn't tested any other charge. The valence-band top is the perfect cell's highest level, moved by r²SCAN's step from its k-point to the true top, and the gap of 12.5 eV is DD-RSH-CAM's by our DFT code. DD-RSH-CAM's share of exact exchange falls from 100% at short range to 44% at long range, which is the inverse of the crystal's electronic permittivity, and is half way between at 0.3 Å.", "The study in r²SCAN has these doubts. A charge more negative than 0 would be unusual for this defect, and isn't counted. Whether a charge more negative than 0 is stable isn't known, since that turns on an energy that this method can't give. The hybrid ran only on its structures, so a level beside a charge of −1 isn't settled here either.", "As the Fermi level rises through the gap, the defect's charge seems to go from +2 to +1, then 0, then −1, then −2. (+2/+1) lies 10.08 eV above the valence-band top and 2.38 eV below the conduction-band bottom. (+1/0) lies 10.49 eV above the valence-band top and 1.97 eV below the conduction-band bottom. (0/−1) isn't settled, and came out 11.36 eV above the valence-band top and 1.10 eV below the conduction-band bottom. (−1/−2) isn't settled, and came out 11.54 eV above the valence-band top and 0.93 eV below the conduction-band bottom.", "Counting from the valence-band top, the study from r²SCAN's energies, in HSE06's gap of 8.8 eV, has (+2/+1) at 7.04 eV; (+1/0) at 7.57 eV; (0/−1) at 8.38 eV; (−1/−2) at 8.74 eV. That puts (+2/+1) 1.73 eV, (+1/0) 1.20 eV, (0/−1) 0.39 eV and (−1/−2) 0.03 eV below HSE06's conduction-band bottom. Not all of that study's levels are settled.", "At a charge of +2, it has 8 F at 2.61 Å. At a charge of +1, with one unpaired electron and 59% of the atoms' spin on three Ba, it has 8 F at 2.63 Å. At a charge of 0, with two unpaired electrons and 59% of the atoms' spin on five Ba, it has 8 F at 2.65 Å. At a charge of −1, with one unpaired electron and 58% of the atoms' spin on three Ba, it has 8 F at 2.67 Å. At a charge of −2, with two unpaired electrons and 42% of the atoms' spin on three Ba, it has 8 F at 2.66 Å.", "At a charge of −1 or −2 the defect has more electrons than its kind usually holds. The extra electrons may be trapped on the host's atoms beside it, and no run shows whether they would be lower if trapped far away.", "In r²SCAN another spin lay about as low at a charge of −1 and −2. The hybrid wasn't run with that spin, so such a charge may be more stable than it seems here."]}, "run_times": {"this_property": ["Our DFT code, r²SCAN DFPT permittivity and Born charges with their ground state (3 atoms, 6×6×6 k-mesh, further k-points of its own for the field's response): 5 s on 4 vCPUs (AMD EPYC).", "Our DFT code, RPA@r²SCAN dielectric matrix at one q-point with its ground state (3 atoms, 2×2×2 k-mesh, 533 empty bands, 150 eV screening cutoff): 3 s on 4 vCPUs (AMD EPYC).", "Our DFT code, DD-RSH-CAM single point (3 atoms, 5×5×5 k-mesh): 5 s on 16 vCPUs (AMD EPYC).", "Our DFT code, DD-RSH-CAM's screened stand-in single point with band energies (3 atoms, 5×5×5 k-mesh, bands at 2 k-points): 11 s on 16 vCPUs (AMD EPYC).", "Our DFT code, r²SCAN single point (3 atoms, 6×6×6 k-mesh): 4 s on 4 vCPUs (AMD EPYC).", "Our DFT code, HSE06 single point with band energies (3 atoms, 5×5×5 k-mesh, bands at 2 k-points): 8 s on 16 vCPUs (AMD EPYC).", "Our DFT code, r²SCAN single point with band energies (3 atoms, 7×7×7 k-mesh, bands at 4 k-points): 4 s on 4 vCPUs (AMD EPYC).", "Our DFT code, r²SCAN DFPT Γ-point phonons, permittivity and Born charges with their ground state (3 atoms, 6×6×6 k-mesh, further k-points of its own for the field's response): 9 s on 4 vCPUs (AMD EPYC).", "pydefect, finite-size charge corrections, 23 runs: 2 to 3 s each on 4 vCPUs, summing to 52 s.", "Its runs, timed or not, include those on the perfect crystal, and the semilocal search for the defect's structures."]}}